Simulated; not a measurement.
{"formula": "BaZn(BO3)F", "space_group": "P-6", "property": "refractive index and optical absorption", "method": {"name": "r²SCAN by independent particles, moved to HSE06's gap, without excitons, local fields, phonons or spin–orbit coupling", "program": "dft", "known_error": "In our tests on 54 crystals with direct gaps over 1.2 eV, it missed the refractive index measured below the gap by 3% on average, while Abbe numbers were about a quarter too high, and absorption near the edge was often only half the measured."}, "notes": ["The remaining notes are on the crystal's structure and ground state.", "The gap in r²SCAN is typically 20 to 30% too narrow, by our tests."], "values": {"refractive_index_at_long_wavelengths": 1.67, "electronic_permittivity": 2.8, "refractive_index_at_589_nm": 1.69, "refractive_index_at_589_nm_by_polarisation": {"across c": 1.7, "along c": 1.67}, "birefringence_at_long_wavelengths": 0.026, "birefringence_at_589_nm": 0.027, "abbe_number": 64, "onset_of_direct_absorption_at_1_per_μm_eV": 6.14, "onset_above_band_gap_eV": 0.67, "onset_of_direct_absorption_at_10_per_μm_eV": 7.93, "direct_absorption_at_589_nm_per_μm": 0, "efficiency_of_an_ideal_solar_cell_0.5_μm_thick_by_direct_absorption_percent": 0.0}, "structure": {"cell": {"a": 5.061, "c": 4.294}, "sites": [["Ba", "1a", 0, 0, 0], ["Zn", "1d", "1/3", "2/3", 0.5], ["B", "1f", "2/3", "1/3", 0.5], ["O", "3k", 0.3836, 0.074, 0.5], ["F", "1c", "1/3", "2/3", 0]], "relaxed_in": "r²SCAN", "starting_structure": "a measured one from the Crystallography Open Database"}, "ground_state": {"method": "r²SCAN", "program": "dft", "energy_above_hull_meV_per_atom": 8, "magnetic_order": "none"}, "notes_on_the_results": {"notes": ["Every transition is moved up by 1.28 eV, which makes the least direct gap 6.10 eV, as in HSE06. The band gap in HSE06 is 5.47 eV, and without phonons nothing is absorbed between the two.", "The transition across r²SCAN's least direct gap, at Γ, is allowed: its Kane energy 2|p|²/m is 2.1 eV, as a mean over polarisations (3.1 across c and 0.00 along c). That is summed over the 2 transitions within about 0.03 eV of the lowest.", "Some polarisation reaches 1 per μm at 6.12 eV, and at 6.91 eV all of them do, a spread of 0.79 eV. By axis, it is first reached at 6.12 eV across c and 6.91 eV along c.", "Up to 13 eV, the mean ε₂, smoothed, has 5 peaks, of which the lowest in energy and the most prominent are 1.9 at 8.3 eV, 3.0 at 9.2 eV, 3.3 at 10.0 eV and 3.3 at 11.0 eV.", "The onsets share the error of HSE06's gap. In our tests on crystals other than halides to which it gave 4 to 6 eV, HSE06 missed 14 measured band gaps by 0.4 eV on average, nearly always too narrow, and 28 edges of absorption by as much, either way."]}, "run_times": {"this_property": ["HSE06 single point with band energies (7 atoms, 80 k-points, bands at 2 k-points): 11 s on 16 vCPUs (AMD EPYC).", "r²SCAN single point with independent-particle optics, 2 runs (7 atoms, 252 k-points): 10 s (1 k-point for the optics, 19 empty bands) and 4.9 min (27 empty bands) on 4 vCPUs.", "Together these used 23 vCPU-minutes."]}}